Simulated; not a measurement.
{"formula": "Sr3Si2B6O16", "space_group": "P-1", "property": "spin–orbit splittings at the band edges", "method": {"name": "r²SCAN with spin–orbit coupling", "program": "dft", "known_error": "In our tests on 11 semiconductors with no atom heavier than tellurium, r²SCAN's split-off energies were typically 5% under the measured ones (in Carrier and Wei, arXiv:cond-mat/0403409), while its gaps are usually too narrow, and its spin splittings have had only one test against measurement (Sakano et al., arXiv:1205.3005)."}, "notes": ["The bands, and so the gap, were made self-consistent with spin–orbit coupling, with no atom moved.", "The crystal has an inversion, which with time reversal keeps every level twofold, so no band's spins are split.", "Coordinates of k are in the reciprocal axes of the conventional cell.", "The remaining notes are on the crystal's structure and ground state.", "The gap in r²SCAN is typically 20 to 30% too narrow, by our tests."], "structure": {"cell": {"a": 4.943, "b": 7.312, "c": 8.329, "alpha": 76.55, "beta": 77.62, "gamma": 89.26}, "sites": [["Sr", "1a", 0, 0, 0], ["Sr", "2i", 0.0981, 0.5931, 0.7495], ["Si", "2i", 0.2894, 0.1855, 0.5538], ["B", "2i", 0.2775, 0.7434, 0.3068], ["B", "2i", 0.4667, 0.0867, 0.246], ["B", "2i", 0.4659, 0.3121, 0.9624], ["O", "2i", 0.0243, 0.3008, 0.6222], ["O", "2i", 0.1903, 0.3229, 0.9865], ["O", "2i", 0.2757, 0.1775, 0.363], ["O", "2i", 0.2866, 0.9794, 0.6822], ["O", "2i", 0.3332, 0.9352, 0.2039], ["O", "2i", 0.3628, 0.6109, 0.1963], ["O", "2i", 0.403, 0.7723, 0.909], ["O", "2i", 0.4226, 0.7069, 0.4483]], "relaxed_in": "r²SCAN", "starting_structure": "a guess, made by putting other elements into another crystal's structure, and relaxing or resizing it with learned potentials"}, "values": {"r²SCAN_gap_without_the_coupling_eV": 6.52, "r²SCAN_gap_with_the_coupling_eV": 6.52, "valence_top_at": "near k = (−0.42, 0.08, 0.17)", "conduction_bottom_at": "Γ", "valence_spin_splitting_meV": 0, "valence_spin_splitting_coefficient_α_eV_Å": 0, "conduction_spin_splitting_meV": 0, "conduction_spin_splitting_coefficient_α_eV_Å": 0}, "ground_state": {"method": "r²SCAN", "program": "dft", "energy_above_hull_meV_per_atom": 0, "magnetic_order": "none"}, "notes_on_the_results": {"notes": ["Without the coupling, neither edge is a threefold level that lies clear of the other bands, so no split-off energy is given."]}, "run_times": {"this_property": ["r²SCAN+SOC single point with band energies (27 atoms, 40 k-points, with a search for the band edges over many further k-points): 25 s on 16 vCPUs (AMD EPYC)."]}}